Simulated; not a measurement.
{"formula": "RhTi3Te6", "space_group": "R-3", "property": "Bader charges", "method": {"name": "r²SCAN, with Bader's analysis of the density", "program": "our DFT code", "known_error": "In our tests on over 100 crystals, our DFT code's and VASP's mean charges of an element differed by 0.01 e in the median, and by about 0.3 e at most, in perchlorates, where our DFT code's match a calculation with all the electrons."}, "notes": ["A Bader charge is not an oxidation state: in a salt it's usually smaller, and in an alloy it also counts how the atoms share the space.", "Our own script averages the atoms' charges, and gives any maximum of the density on a bond between two like atoms of a non-metal or metalloid to those atoms.", "Electrons between the atoms, as in an electride, count as an atom's unless the density has a maximum there.", "The values leave out spin–orbit coupling."], "structure": {"cell": {"a": 6.648, "c": 19.169}, "sites": [["Rh", "3a", 0, 0, 0], ["Ti", "3b", 0, 0, 0.5], ["Ti", "6c", 0, 0, 0.1654], ["Te", "18f", 0.0002, 0.3387, 0.9206]], "relaxed_in": "r²SCAN", "starting_structure": "a calculated one from the Open Quantum Materials Database"}, "values": {"mean_charges_e": {"Rh": -0.16, "Ti": 1.43, "Te": -0.69}, "mean_basin_volumes_Å3": {"Rh": 17.8, "Ti": 11.1, "Te": 32.2}}, "ground_state": {"method": "r²SCAN", "program": "our DFT code", "energy_above_hull_meV_per_atom": 37, "magnetic_order": "none"}, "run_times": {"this_property": ["Our DFT code, r²SCAN single point with Bader charges (10 atoms, 432 k-points): 12 s on 16 vCPUs (AMD EPYC)."]}}